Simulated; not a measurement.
{"formula": "In2IrO6", "space_group": "Pnnm", "property": "phonon spectrum", "method": {"name": "harmonic phonons by finite displacements in r²SCAN", "program": "The DFT code for the forces and phonopy 4.13 for the interpolation, with our own scripts for the force constants and sums", "known_error": "In our tests of r²SCAN on magnetic insulators, mostly with a U, the highest optical frequency at Γ, without any longitudinal shift, was typically 1% from the measured one and at worst 35% (17 crystals), and the entropy, which lacks the spins' part, up to 22% too low (4)."}, "notes": ["The force constants are from frozen waves at 8 distinct wavevectors, on a superlattice that is at least 10 Å across. One further wave was calculated apart, and the interpolation doesn't use it.", "Its magnetic state has less symmetry than its space group, as has any distortion that comes with it, which can split modes, and where it makes two kinds of one named point, the softer is listed.", "The sums over the modes are given whether or not the crystal survives to each temperature, and leave out anharmonicity, thermal expansion and the spins' part.", "An instability between the calculated wavevectors could be missed, as could a weak one to a uniform strain.", "The Debye temperature is that of a Debye spectrum with the same mean frequency, and can lie far from the usual one, which rests on the sound waves.", "Wavevectors q are in the reciprocal axes of the conventional cell.", "The values leave out spin–orbit coupling.", "The remaining notes are on the crystal's structure and ground state.", "The magnetic orders were compared without spin–orbit coupling, which is strong on Ir, and can change which is lowest.", "r²SCAN can choose the wrong magnetic order, or give one to a crystal that really has none."], "caution": "Some of these results are doubtful; see the notes after them.", "values": {"has_imaginary_modes": false, "highest_frequency_cm-1": 742, "optical_frequencies_at_gamma_cm-1": [68, 72, 83, 116, 123, 128, 137, 152, 157, 162, 166, 178, 199, 208, 209, 209, 209, 259, 268, 276, 295, 307, 309, 320, 322, 326, 332, 339, 347, 354, 376, 446, 474, 478, 497, 503, 510, 528, 536, 575, 606, 627, 634, 638, 643, 645, 655, 669, 692, 733, 734], "frequencies_at_zone_boundary_cm-1": {"q = (0, 0, 1/2)": [39, 39, 53, 53, 98, 99, 104, 105, 132, 133, 137, 137, 172, 174, 186, 186, 211, 212, 217, 217, 256, 260, 289, 297, 318, 319, 320, 320, 328, 328, 343, 345, 386, 387, 457, 458, 499, 501, 527, 527, 528, 528, 586, 589, 637, 637, 646, 647, 651, 654, 708, 708, 733, 734], "q = (1/2, 0, 1/2)": [45, 45, 65, 66, 92, 93, 125, 126, 145, 145, 152, 153, 168, 168, 191, 192, 197, 198, 212, 212, 250, 254, 282, 289, 303, 304, 324, 324, 338, 338, 342, 343, 352, 352, 474, 474, 477, 477, 506, 507, 510, 511, 602, 603, 642, 645, 648, 649, 675, 677, 682, 684, 728, 728], "q = (0, 1/2, 0)": [61, 62, 75, 76, 100, 100, 117, 117, 125, 126, 161, 162, 162, 164, 165, 165, 209, 210, 220, 221, 271, 271, 286, 288, 291, 294, 313, 313, 330, 334, 336, 337, 379, 380, 474, 474, 500, 500, 507, 509, 528, 530, 613, 613, 620, 620, 641, 643, 665, 666, 676, 678, 725, 725], "q = (1/2, 0, 0)": [64, 65, 69, 69, 87, 88, 121, 122, 139, 140, 140, 140, 178, 178, 187, 187, 201, 201, 210, 210, 250, 253, 280, 288, 318, 319, 322, 322, 322, 323, 341, 343, 359, 360, 474, 475, 488, 489, 493, 494, 516, 516, 611, 614, 639, 639, 648, 649, 664, 666, 694, 694, 728, 728], "q = (0, 1/2, 1/2)": [65, 66, 78, 78, 107, 107, 108, 108, 123, 125, 161, 163, 165, 166, 180, 180, 190, 191, 225, 226, 271, 272, 273, 275, 302, 303, 311, 312, 330, 333, 336, 337, 379, 380, 481, 482, 500, 501, 507, 507, 527, 529, 611, 613, 617, 620, 639, 640, 641, 641, 702, 703, 720, 720], "q = (1/2, 1/2, 0)": [71, 72, 86, 88, 98, 98, 109, 109, 113, 114, 133, 133, 173, 175, 194, 195, 210, 210, 230, 231, 272, 273, 275, 281, 281, 284, 317, 317, 330, 332, 332, 337, 398, 398, 475, 476, 486, 487, 497, 499, 509, 511, 621, 622, 633, 635, 636, 640, 656, 657, 690, 693, 710, 713], "q = (1/2, 1/2, 1/2)": [72, 73, 86, 86, 98, 99, 104, 104, 111, 111, 149, 150, 165, 166, 195, 195, 209, 210, 232, 233, 270, 271, 278, 280, 282, 284, 317, 318, 327, 328, 341, 345, 398, 399, 470, 470, 491, 492, 496, 497, 510, 511, 614, 614, 628, 629, 643, 646, 668, 671, 684, 685, 712, 712]}, "dispersion_cm-1": {"(ζ, 0, 0)": {"ζ = 0": [0, 0, 0, 68, 72, 83, 116, 123, 128, 137, 152, 157, 162, 166, 178, 199, 208, 209, 209, 209, 259, 268, 276, 295, 307, 309, 320, 322, 326, 332, 339, 347, 354, 376, 446, 474, 478, 497, 503, 510, 528, 536, 575, 606, 627, 634, 638, 643, 645, 655, 669, 692, 733, 734], "ζ = 1/4*": [35, 39, 57, 79, 80, 81, 116, 128, 132, 135, 136, 155, 174, 175, 177, 195, 205, 206, 209, 209, 254, 260, 276, 293, 311, 317, 319, 322, 329, 332, 334, 344, 351, 373, 454, 481, 481, 495, 495, 502, 520, 530, 608, 615, 620, 634, 643, 648, 652, 660, 682, 682, 733, 738], "ζ = 1/2": [64, 65, 69, 69, 87, 88, 121, 122, 139, 140, 140, 140, 178, 178, 187, 187, 201, 201, 210, 210, 250, 253, 280, 288, 318, 319, 322, 322, 322, 323, 341, 343, 359, 360, 474, 475, 488, 489, 493, 494, 516, 516, 611, 614, 639, 639, 648, 649, 664, 666, 694, 694, 728, 728]}, "(0, ζ, 0)": {"ζ = 0": [0, 0, 0, 68, 72, 83, 116, 123, 128, 137, 152, 157, 162, 166, 178, 199, 208, 209, 209, 209, 259, 268, 276, 295, 307, 309, 320, 322, 326, 332, 339, 347, 354, 376, 446, 474, 478, 497, 503, 510, 528, 536, 575, 606, 627, 634, 638, 643, 645, 655, 669, 692, 733, 734], "ζ = 1/4*": [37, 42, 72, 91, 93, 96, 101, 114, 128, 129, 134, 155, 169, 174, 182, 186, 198, 198, 217, 226, 257, 274, 280, 298, 299, 303, 305, 327, 329, 337, 348, 355, 357, 359, 459, 478, 487, 504, 505, 510, 520, 532, 587, 610, 629, 630, 640, 646, 649, 650, 684, 686, 726, 732], "ζ = 1/2": [61, 62, 75, 76, 100, 100, 117, 117, 125, 126, 161, 162, 162, 164, 165, 165, 209, 210, 220, 221, 271, 271, 286, 288, 291, 294, 313, 313, 330, 334, 336, 337, 379, 380, 474, 474, 500, 500, 507, 509, 528, 530, 613, 613, 620, 620, 641, 643, 665, 666, 676, 678, 725, 725]}, "(0, 0, ζ)": {"ζ = 0": [0, 0, 0, 68, 72, 83, 116, 123, 128, 137, 152, 157, 162, 166, 178, 199, 208, 209, 209, 209, 259, 268, 276, 295, 307, 309, 320, 322, 326, 332, 339, 347, 354, 376, 446, 474, 478, 497, 503, 510, 528, 536, 575, 606, 627, 634, 638, 643, 645, 655, 669, 692, 733, 734], "ζ = 1/4*": [22, 27, 53, 53, 74, 90, 116, 121, 128, 136, 138, 150, 163, 166, 191, 198, 198, 213, 214, 215, 258, 263, 281, 304, 312, 313, 321, 322, 329, 330, 336, 350, 370, 382, 449, 468, 492, 501, 504, 517, 531, 534, 578, 599, 633, 635, 644, 644, 652, 658, 661, 705, 735, 742], "ζ = 1/2": [39, 39, 53, 53, 98, 99, 104, 105, 132, 133, 137, 137, 172, 174, 186, 186, 211, 212, 217, 217, 256, 260, 289, 297, 318, 319, 320, 320, 328, 328, 343, 345, 386, 387, 457, 458, 499, 501, 527, 527, 528, 528, 586, 589, 637, 637, 646, 647, 651, 654, 708, 708, 733, 734]}}, "density_of_states": {"bin_width_cm-1": 40, "percent_of_modes": [1, 6, 8, 7, 8, 7, 5, 8, 9, 3, 0, 3, 10, 2, 1, 6, 9, 4, 3]}, "mean_frequency_cm-1": 354, "mean_frequency_by_element_cm-1": {"In": 163, "Ir": 195, "O": 444}, "debye_temperature_of_the_mean_frequency_K": 678, "widest_gap_cm-1": 47, "branch_groups": [{"branches": 20, "range_cm-1": [0, 233], "kinetic_energy_percent": {"In": 55, "Ir": 23, "O": 21}}, {"branches": 14, "range_cm-1": [250, 399], "kinetic_energy_percent": {"O": 90}}, {"branches": 8, "range_cm-1": [446, 536], "kinetic_energy_percent": {"O": 95}}, {"branches": 12, "range_cm-1": [575, 742], "kinetic_energy_percent": {"O": 96}}], "zero_point_energy_meV_per_atom": 65.8, "vibrational_free_energy_meV_per_atom": {"50 K": 65, "100 K": 64, "200 K": 53, "298 K": 36, "600 K": -54, "1000 K": -229}, "vibrational_entropy_J_per_K_mol_atoms": {"50 K": 1.8, "100 K": 5.7, "200 K": 13.8, "298 K": 20.6, "600 K": 35.6, "1000 K": 47.7}, "isochoric_heat_capacity_J_per_K_mol_atoms": {"50 K": 3.4, "100 K": 8.3, "200 K": 15.2, "298 K": 19.1, "600 K": 23.1, "1000 K": 24.2}, "isochoric_specific_heat_at_298_K_J_per_g_K": 0.331, "mean_on_site_force_constant_N_per_m": {"In": 234, "Ir": 725, "O": 217}, "rms_displacement_along_one_axis_at_298_K_Å": null, "rms_displacement_along_one_axis_at_0_K_Å": null, "rms_displacement_by_axis_at_298_K_Å": null}, "structure": {"cell": {"a": 5.049, "b": 5.38, "c": 8.784}, "sites": [["In", "4e", 0, 0, 0.2004], ["Ir", "2c", 0, 0.5, 0], ["O", "4g", 0.1915, 0.1994, 0], ["O", "8h", 0.2123, 0.6581, 0.1575]], "relaxed_in": "r²SCAN", "starting_structure": "a calculated one from the Alexandria database"}, "ground_state": {"method": "r²SCAN", "program": "dft", "energy_above_hull_meV_per_atom": 86, "magnetic_order": "antiferromagnetic"}, "notes_on_the_results": {"notes": ["No Born charges could be had, so the LO–TO splitting is left out near Γ, and the top of each band of modes may be too low. So may the highest frequency, and any gap between the bands may be too wide or not be real.", "No mode is imaginary at the wavevectors that were calculated. Between them the interpolation dips to 25i cm⁻¹ in a few modes, which is probably its own error. Calculated directly at q = (1/4, 1/4, 1/2), where it gave 25i, the lowest mode is 55 cm⁻¹. At its other dips, calculated directly, the lowest mode is 32 cm⁻¹ at q = (1/6, 1/6, 0).", "The zone's boundary is listed only where a wave doubles the cell. The softest mode there has 42% of its kinetic energy on In, 40% on Ir and 19% on O, and moves the atoms mostly along a. Ir moves furthest.", "The displacements are unsettled and may be far off, and the sums at 50 to 200 K are less sure than the rest, since they rest on the longest waves, which the interpolation makes too soft.", "The forces are those of its calculated antiferromagnetic order at 0 K.", "The dispersion's lines are in the reciprocal axes of the conventional cell, and run from Γ up to the wave that doubles the primitive cell. A point with * is interpolated, which is least sure for the lowest branches, and can make a real mode imaginary. The moments make some equivalent directions unlike. Each line is only one of those, and its indices don't say which. Here the interpolation may well make the lowest modes too soft. Without the LO–TO splitting, its longitudinal modes may be too low at ζ = 0, and any interpolated point is less sure.", "The remaining notes are on the crystal's structure and ground state.", "Without a U, the gap in r²SCAN of a compound with moments on an open d shell can be several times too narrow."]}, "run_times": {"this_property": ["r²SCAN single point, 174 runs (spin-polarised): from 35 s (36 atoms, 120 k-points) to 6.2 min (108 atoms, 40 k-points) on 16 vCPUs, summing to 6.1 h.", "PBEsol+U single point, 8 runs (36 atoms, spin-polarised): from 6 s (3×3×3 k-mesh) to 34 s (128 k-points) on 16 vCPUs (AMD EPYC), summing to 2.1 min.", "PBEsol+U search for the lowest filling of the orbitals (36 atoms, 8 k-points, spin-polarised, light settings): 13 s on 4 vCPUs (AMD EPYC).", "PBEsol+U relaxation (36 atoms, 36 k-points, spin-polarised, 4 steps): 20 s on 16 vCPUs (AMD EPYC).", "PBEsol+U single point with band energies, 4 runs (36 atoms, 90 k-points, spin-polarised): from 27 s (bands at 10 k-points) to 71 s (bands at 111 k-points) on 16 vCPUs (AMD EPYC), summing to 2.8 min.", "phonopy, phonon spectrum and thermal properties from given force constants (18 atoms): 2 s on 4 vCPUs (AMD EPYC).", "phonopy, phonon density of states from given force constants (18 atoms): 2 s on 4 vCPUs (AMD EPYC).", "phonopy, phonon dispersion from given force constants (18 atoms): 1 s on 4 vCPUs (AMD EPYC).", "Together these used 98 vCPU-hours."]}}